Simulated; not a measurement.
{"formula": "CrOF3", "space_group": "P4_1", "property": "magnetic ground state among collinear orders", "method": {"name": "r²SCAN+U (U = 1 eV on Cr)", "program": "dft", "known_error": "On oxides and halides with a U in our tests, it told rightly whether a magnet has a net moment or is an antiferromagnet in 158 of 184, missed measured ordered moments by 0.3 μB on average, and gave an order to 10 of 11 that really have none. Its competing phases and elements may have used one too. Put on one zero, their energies agreed within 0.13 meV per atom in nine of ten, but about one magnetic run in fifty ended in another state."}, "notes": ["The moments are spins alone, and a site's is that within a sphere whose radius is about 0.4 of its atom's shortest bond.", "A label such as F2 counts that element's sites, in the structure's order.", "In our tests on five chlorides and bromides, the gap in r²SCAN with a U was up to 1.5 eV too narrow. We have tested no fluoride, whose gap may be several eV too narrow."], "caution": "Some of these results are doubtful; see the notes after them.", "values": {"magnetic_order": "ferromagnetic", "kind_of_order_is_decided_in_this_method": true, "net_moment_μB_per_formula_unit": 1.0, "magnetisation_T": 0.2, "site_moments_μB": {"Cr": 0.89, "O": -0.26, "F2": 0.03}, "list_of_orders": [{"order": "parallel spins", "energy_meV_per_magnetic_atom": 0}, {"order": "spins opposed in none of the Cr–Cr pairs at 3.63 Å, half at 3.92 Å and half at 4.64 Å", "energy_meV_per_magnetic_atom": 1.8}, {"order": "spins opposed in half of the Cr–Cr pairs at 3.63 Å, half at 3.92 Å and none at 4.64 Å", "energy_meV_per_magnetic_atom": 2.1}, {"order": "spins opposed in none of the Cr–Cr pairs at 3.63 Å, all at 3.92 Å and all at 4.64 Å", "energy_meV_per_magnetic_atom": 2.2}, {"order": "spins opposed in all of the Cr–Cr pairs at 3.63 Å, all at 3.92 Å and none at 4.64 Å", "energy_meV_per_magnetic_atom": 3.9}]}, "structure": {"cell": {"a": 5.152, "c": 8.871}, "sites": [["Cr", "4a", 0.0713, 0.3883, 0], ["O", "4a", 0.1827, 0.5792, 0.4143], ["F", "4a", 0.0651, 0.8183, 0.6621], ["F", "4a", 0.0771, 0.6489, 0.1241], ["F", "4a", 0.2944, 0.5554, 0.8768]], "relaxed_in": "r²SCAN+U (U = 1 eV on Cr)", "starting_structure": "a calculated one from the Materials Project"}, "ground_state": {"method": "r²SCAN+U", "program": "dft", "energy_above_hull_meV_per_atom": 165}, "notes_on_the_results": {"notes": ["By their coarse meshes of k-points, the list's energies can be several meV off.", "In a separate calculation of its elastic constants at 0 K, a strain lowered the structure's energy, so it came out mechanically unstable. These values are for it undistorted.", "The pairs that F bridges at over 140° are Cr–F–Cr at 3.63 Å (142°).", "This is the lowest state found from 11 collinear starts. The list's distances and energies, per Cr, are from rougher runs with fewer k-points, on the structure relaxed from parallel spins. With the full k-points, and relaxed only where that promised a gain, the best other state lies 1.8 meV per Cr higher. The list leaves out further states, from +2.8 up.", "The electrons with a U may settle in several states, and this is the lowest that a search found in this cell."]}}